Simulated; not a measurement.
{"step": "SiFN(CH3)2* → N(CH3)2* + SiF*", "face": "tetragonal WSi₂(112)", "about": "Part of a network of reactions for the thermal atomic layer deposition of WSi2 on itself. The slab was cut from the crystal at rev-vdW-DF2's lattice (a = 3.226, c = 7.858 Å), and is 8.4 Å thick, with its lowest 57% of atoms held and Si outermost. In rev-vdW-DF2 it had the lowest surface energy of 19 endings of 9 low-index faces that aren't polar, each in its smallest cell, at chemical potentials midway between those of the film's equilibria with its two neighbouring solids. In rev-vdW-DF2's tests of this slab with Cl, CO and an adatom, a finer k-mesh than the energies' moved an energy of adsorption by up to 0.005 eV (0.3%), a wider cell (where the site was the same) by 0.04 eV (2.4%), and more held layers by 0.09 eV (5.5%), where the percentages are of those energies' mean size. Its outer atoms shift off their symmetric places, in patterns that lie within 0.02 eV a cell of one another. The film is taken to be this form of the crystal, though it may grow in another, or be amorphous.", "method": "Plane-wave PAW DFT in our DFT code. rev-vdW-DF2 made the structures and vibrations, from starts that learned potentials proposed, and r²SCAN+rVV10, optB88-vdW and RPBE are single points on those structures. optB88-vdW is close kin to rev-vdW-DF2, so their agreement shows little, and RPBE has no dispersion, so it binds large fragments too weakly. A star marks what is adsorbed. Each fragment is alone in its cell on a clean face, where a film that grows is crowded and rough. Energies are electronic, with no zero-point energy unless they say so. The slab is W24Si60, with its lowest 48 atoms held, in a cell of 1.24 nm² by 25 Å, with a dipole correction. Its k-mesh is 2×2 shifted for structures and 3×3 for energies, which are extrapolated from a Gaussian smearing of 0.2 eV. Each energy had a search for lower electronic states. rev-vdW-DF2's also tested for a magnet, and the other methods have spin only where it found one. Wavenumbers are with the slab held still, so by the reduced mass the stretch of a bond to one of its atoms is too low, by up to about half where that atom is much the lighter. Reactants and products are each at their lowest found, and apart, from runs that aren't among those timed here. Atoms count as bonded within 1.22 times the sum of their covalent radii plus 0.1 Å, and hollows of different stacking aren't told apart.", "search": "The learned potential PET-MAD began 18 scans and 40 guesses with the bonds half made, and refined the lowest, which it also tried at 24 other places. Another learned potential climbed from 32 copies of the lowest tops. DFT tried 2 of the lowest paths, and a lower one may exist. Moves between sites and conformers are taken to be faster than the step. One calculator jumped between all these structures, which is the likely cause of any warning on its trajectory's energy.", "known_errors": ["Against 15 barriers of small molecules on Ru, Rh, Ir and NiAl, derived from measurements (three are those of functionals that match molecular beams, one of them RPBE), the mean absolute error was 0.41 eV (46% of the mean size) in rev-vdW-DF2, 0.50 (55%) in r²SCAN+rVV10, 0.35 (39%) in optB88-vdW and 0.16 (18%) in RPBE. On average rev-vdW-DF2 put the 7 from the gas 0.56 eV (77%) too low, the 5 splittings on the surface 0.29 eV (31%) too low and the 3 recombinations 0.28 eV (22%) too high. In rev-vdW-DF2, 29 differences between them of over 0.2 eV (0.87 on average) were 58% off, and 86% had the right sign. So rev-vdW-DF2 missed our pass mark (0.2 eV and 25%, with differences under 50% off and 85% right in sign). RPBE met it. Trends between faces are barely tested. No measured case had a halogen, a precursor or a large ligand, or was on Mo or a silicide.", "A random 162 steps were searched again on PET-MAD alone, about three times as hard and from another seed. In rev-vdW-DF2 its top was over 0.1 eV lower (about 14% of a typical barrier) in 24, and that much higher in 11. Only 10 of the lower ones were converged saddles that lead to the products, and those were at most 0.5 eV lower.", "As a test of the program alone, VASP made r²SCAN+rVV10 single points on the same structures for 1099 steps of smaller fragments without spin. Its barriers differed from our DFT code's by a mean 0.004 eV (0.6% of their mean size), and by at most 0.03."], "outcome": "The top is a saddle that was converged on DFT's forces, with a negative curvature along its mode. DFT relaxations from its two sides gave the structures before and after it. Those could stop at 0.05 eV/Å, so either may be a shelf and no true minimum.", "top_above_the_reactants_eV": {"rev-vdW-DF2": 0.11, "r²SCAN+rVV10": 0.13, "optB88-vdW": 0.17, "RPBE": 0.03, "range": "0.14 eV, 127% of their mean size (0.06 eV without RPBE)"}, "reaction_energy_eV": {"rev-vdW-DF2": 0.04, "r²SCAN+rVV10": 0.02, "optB88-vdW": 0.08, "RPBE": -0.22, "range": "0.30 eV, of values near zero (0.06 eV without RPBE)", "signs": "differ, but only by RPBE's"}, "rates": {"about": "By transition-state theory, at kT/h over the highest in free energy of the top and the two sides, with no tunnelling, diffusion or count of equivalent paths. Where two fragments meet, a constant is per site, and is to be multiplied by both coverages. The adsorbate's atoms vibrate harmonically on a rigid slab, with imaginary modes and those under 50 cm⁻¹ raised to that, which understates the entropy of what is loosely bound.", "°C": [200, 300, 400], "forward": {"rev-vdW-DF2_zero_point_change_to_the_top_eV": -0.05, "rev-vdW-DF2_prefactor_over_the_top_at_300_°C_per_s": "1.1e+13", "log10_rate_constant_per_s": {"rev-vdW-DF2": [12.3, 12.5, 12.6], "r²SCAN+rVV10": [12.1, 12.3, 12.5], "optB88-vdW": [11.7, 12.0, 12.2], "RPBE": [13.0, 13.1, 13.1], "range": [1.3, 1.1, 0.9], "range_without_RPBE": [0.6, 0.5, 0.4]}}, "backward": {"rev-vdW-DF2_zero_point_change_to_the_top_eV": 0.01, "rev-vdW-DF2_prefactor_over_the_top_at_300_°C_per_s": "4.0e+11", "log10_rate_constant_per_s": {"rev-vdW-DF2": [10.8, 10.9, 11.0], "r²SCAN+rVV10": [10.4, 10.6, 10.7], "optB88-vdW": [10.5, 10.7, 10.8], "RPBE": [8.7, 9.2, 9.6], "range": [2.1, 1.7, 1.4], "range_without_RPBE": [0.4, 0.3, 0.3]}}}, "in_rev-vdW-DF2": {"apart": {"SiFN(CH3)2*": "N to 1 Si; Si to 2 Si and 1 W", "N(CH3)2*": "N to 1 Si", "SiF*": "Si to 4 Si and 1 W"}, "along_the_path": {"before": {"eV_against_the_top_on_the_structures_mesh": -0.1, "parting_N5–Si10_Å": 2.0, "bonded": "N to 1 Si; Si to 4 Si and 1 W"}, "top": {"eV_against_the_top_on_the_structures_mesh": 0.0, "parting_N5–Si10_Å": 2.49, "bonded": "N to 1 Si; Si to 4 Si and 1 W"}, "after": {"eV_against_the_top_on_the_structures_mesh": -0.13, "parting_N5–Si10_Å": 3.33, "bonded": "N to 1 Si; Si to 5 Si and 2 W"}}, "at_the_top": {"bonds_to_the_slab_Å": {"N5–Si(s)": [1.78], "Si10–Si(s)": [2.44, 2.51, 2.56, 2.6], "Si10–W(s)": [2.65]}, "own_bonds_Å": {"C1–N5": 1.47, "N5–C6": 1.46, "Si10–F11": 1.63}, "bader_charge_e": -0.71, "bader_charges_e": {"C1": 0.32, "N5": -1.41, "C6": 0.32, "Si10": 0.83, "F11": -0.87}, "work_function_eV": {"clean": 4.63, "with_it": 4.22}, "d_band_centre_of_the_bonded_atoms_when_clean_eV": -0.31, "largest_move_of_a_slab_atom_Å": 0.51, "wavenumbers_cm-1": "63i 96 107 124 141 165 190 205 232 261 282 299 345 533 782 921 1033 1071 1121 1132 1230 1384 1408 1421 1433 1437 1453 2896 2903 2960 2970 3004 3013", "structure_Å": "C1 0.00 0.00 2.62; H2 -0.35 0.64 3.45; H3 0.52 -0.88 3.05; H4 0.72 0.57 2.02; N5 -1.14 -0.41 1.80; C6 -2.17 -1.08 2.59; H7 -3.03 -1.33 1.96; H8 -1.79 -2.02 3.04; H9 -2.50 -0.41 3.41; Si10 -1.77 1.59 0.47; F11 -1.97 2.23 1.96; Si(s) -0.89 -0.78 0.08; Si(s) -2.14 1.96 -1.91; W(s) 0.28 1.17 -1.15; Si(s) -3.71 0.29 -0.47; Si(s) -0.46 3.61 -0.50"}}, "doubts": ["Some of these results are doubtful; see the notes after them."], "notes_on_the_results": {"doubts": ["SiF* moves distant atoms of the slab by up to 0.41 Å, so its energy may include a change of the face itself.", "The top moves distant atoms of the slab by up to 0.41 Å, so its energy may include a change of the face itself."]}, "run_times": ["a search for a fragment's poses with the learned potential PET-MAD (95 atoms): 607 s on 16 vCPUs (AMD EPYC).", "a search for a step's saddles with the learned potential PET-MAD (95 atoms): 1,648 s on 16 vCPUs (AMD EPYC).", "rev-vdW-DF2 search for a saddle and its ends in our DFT code, with the learned potential PET-MAD choosing the steps (95 atoms): 503 s on 16 vCPUs (AMD EPYC).", "rev-vdW-DF2 relaxation of a slab in our DFT code (84 atoms): 26 s on 16 vCPUs (AMD EPYC).", "rev-vdW-DF2 single point on a slab in our DFT code, with a search for lower electronic states, 3 runs (84 to 95 atoms): 16 to 251 s each on 16 vCPUs (AMD EPYC).", "r²SCAN+rVV10 single point on a slab in our DFT code, with a search for lower electronic states, 2 runs (84 to 95 atoms): 82 to 822 s each on 16 vCPUs (AMD EPYC, Intel Xeon).", "optB88-vdW single point on a slab in our DFT code, with a search for lower electronic states, 2 runs (84 to 95 atoms): 29 to 42 s each on 16 vCPUs (AMD EPYC).", "RPBE single point on a slab in our DFT code, with a search for lower electronic states, 2 runs (84 to 95 atoms): 19 to 28 s each on 16 vCPUs (AMD EPYC).", "searches for saddles and their ends with a learned potential, and not DFT (95 atoms): 11 s on one shared H100.", "rev-vdW-DF2 force constants of an adsorbate by finite differences in our DFT code, 2 runs (95 atoms): 357 to 1,019 s each on 16 vCPUs (AMD EPYC, Intel Xeon)."]}